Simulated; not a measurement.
{"formula": "Na2Ni(SeO4)2", "space_group": "P-1", "property": "band gap", "method": {"name": "HSE06, without phonons or spin–orbit coupling", "program": "dft", "known_error": "In our tests on 44 magnetic insulators of 3d metals, HSE06 missed the measured gap, mostly an edge of absorption, by 0.7 eV on average, and was usually too wide."}, "notes": ["The least direct gap is taken within one spin.", "Excitations within a partly filled d shell can absorb light far below this gap.", "Coordinates of k are in the reciprocal axes of the conventional cell.", "The remaining notes are on the crystal's structure and ground state.", "r²SCAN+U can choose the wrong magnetic order, or give one to a crystal that really has none."], "caution": "The crystal's structure or ground state is in some doubt; see the notes after the results.", "values": {"band_gap_eV": 4.81, "gap_type": "between opposite spins", "valence_top_at": "zone-boundary point k = (0.5, 0, 0)", "conduction_bottom_at": "Γ", "least_direct_gap_eV": 4.86, "least_direct_gap_at": "Γ", "sizes_of_the_largest_moments_within_atomic_spheres_μB": {"Ni": 1.72}}, "structure": {"cell": {"a": 4.812, "b": 5.92, "c": 6.931, "alpha": 68.85, "beta": 78.25, "gamma": 73.4}, "sites": [["Na", "2i", 0.2726, 0.2577, 0.3461], ["Ni", "1a", 0, 0, 0], ["Se", "2i", 0.3765, 0.3182, 0.7983], ["O", "2i", 0.255, 0.6008, 0.6498], ["O", "2i", 0.1893, 0.2452, 0.033], ["O", "2i", 0.283, 0.7019, 0.174], ["O", "2i", 0.3303, 0.1034, 0.712]], "relaxed_in": "r²SCAN+U (U = 2.4 eV on Ni)", "starting_structure": "a calculated one from the Open Quantum Materials Database"}, "ground_state": {"method": "r²SCAN+U", "program": "dft", "energy_above_hull_meV_per_atom": 29, "band_gap_eV": 3.6, "magnetic_order": "ferromagnetic", "kind_of_order_is_decided_in_this_method": false}, "notes_on_the_results": {"notes": ["The valence top is in the majority spin, and the conduction bottom in the other.", "The remaining notes are on the crystal's structure and ground state.", "The crystal's relaxation moved far from the starting structure.", "The magnetic order is undecided, since the lowest states are too close to rank with confidence."]}, "run_times": {"this_property": ["HSE06 single point with band energies (13 atoms, 36 k-points, bands at 7 k-points, spin-polarised): 37 s on 16 vCPUs (AMD EPYC)."]}}